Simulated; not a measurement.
{"property": "XPS core-level shifts at a defect", "host": "wurtzite GaN", "formula": "GaN", "space_group": "P6_3mc", "defect": "Sc on a site of Ga next to a vacancy of Ga", "symbol": "Sc_Ga–v_Ga(-3)", "charge": -3, "series": ["Core-level shifts of Sc in wurtzite GaN", "Core-level shifts of the host's atoms around a guest on a site of Ga next to a vacancy of Ga in wurtzite GaN"], "method": "Every value is calculated by DFT, and not measured, in the plane-wave PAW program VASP 6.6.1. The cell has 156 sites, on a lattice from r²SCAN in our DFT code, with one mean-value k-point, a cutoff of 410 eV, a finer grid for the density than usual and the PAW files Ga_d_GW, N and Sc_sv. The start is the lowest state of this charge in an earlier search of many sites, shapes and spins, in r²SCAN and HSE06. Its relaxation is in the meta-GGA r²SCAN, as a closed shell. That state's bonds, charges and core levels are used to choose at most three atoms, within 5.5 Å of the defect. On that structure, r²SCAN, the screened hybrid HSE06 and the GGA PBEsol give each one's binding energy as the difference of two total energies (ΔSCF), without and with a whole core hole. Its electron leaves the cell, the valence electrons relax, and the atoms and the other core electrons are held. The hole has no spin, and there is no spin–orbit coupling. Such an energy holds a constant of the PAW file, so only its shift is given, from a reference in the same supercell. Our own code aligns each cell with the perfect one by its far atoms' core levels, and takes out the potential of a charged defect's images, as Kumagai and Oba's point charges (Phys. Rev. B 89, 195205) in the crystal's calculated static permittivity. Bader charges are from critic2, with the smooth valence density summed in the whole density's basins, so they can differ from all-electron ones. The warm-ups start from neutral atoms' density, which in a charged cell draws a harmless warning from VASP's mixer (BRMIX).", "definitions": "A positive shift is to a higher binding energy. It's that between two peaks of one sample, with one Fermi level, in the limit of few defects. A defect that moves the Fermi level also moves all the peaks together, which isn't counted. A charged defect's own potential is counted, with no screening by free carriers or by a nearby defect of the other sign. The initial-state part is from the Kohn–Sham core level in the ground state, and the screening part is the rest, which is negative where the electrons screen the hole better than at the reference. The final state is the one that an SCF with a closed shell reached, and there are no satellites, widths or intensities. Few atoms lie beside a dilute defect, so a shift doesn't show that its peak could be seen. A small v is a vacancy.", "lab_check": "This method missed its lab check, whose mark was a mean miss of 25%. On 36 shifts of a host's atom with one or two known bonds changed, r²SCAN's mean miss was 0.63 eV, or 56% of the measured shifts' mean size (59% in HSE06 and 52% in PBEsol). Of the 34 that were measured at 0.3 eV or more, it gave 33 the right sign and 1 almost no shift, but it gave the smaller shift of Si–H in silicon the wrong sign. All are lines of O, C, Si, Ge or As, so no metal's line was checked, and none was measured at a lone defect in a bulk crystal. They are of the same bond at a surface, at an interface or in a film, where its strain, screening and charge differ. Our shift was too large in 13 of the 14 where our defect was charged (mostly O–H), and too small in 15 of the 22 where it was neutral. On 6 shifts between two forms of a guest, mostly in heavily doped or implanted samples, r²SCAN's mean miss was 2.55 eV (89%), with every sign right. Most of that miss is from two shifts in SiO₂ between forms of opposite charge, which it made about 2.5 times too large.", "known_error": "In our tests in r²SCAN, a cell about twice as large moved 35 shifts at 16 charged defects by a mean 0.02 eV (1.5% of their mean size) and at most 0.08, and 12 shifts at 6 neutral ones by a mean 0.04 eV (6%) and at most 0.15, at a deep defect in silicon. A cutoff of 600 eV with harder PAW files for the light elements moved 20 shifts by a mean 0.01 eV (0.7%). Like atoms' core levels in the perfect cells differ by up to 0.04 eV, and mostly by under 0.01, so a shift of under 0.1 eV means little. Searching 61 defects again, with three times the random moves, found a lower state at 7 of their 183 stable charges (4%).", "lines": [{"line": "Sc 2p", "atom": "Sc1", "which": "the defect's own Sc", "neighbours_in_r²SCAN": "4 N at 1.93 to 2.18 Å", "Bader_charge_in_r²SCAN_e": 1.85, "against": "the line of Sc_Ga(0) in the same crystal", "shift_eV": {"r²SCAN": -1.59, "HSE06": -1.64, "PBEsol": -1.57}, "agreement_between_methods": "The three methods agree on the sign. They span 0.07 eV, or 4% of their mean size.", "parts_in_r²SCAN_eV": {"initial_state": -1.56, "screening": -0.03}, "alignment_and_images_included_in_r²SCAN_eV": -1.08, "reference_sites_in_r²SCAN": [{"neighbours": "4 N at 2.06 to 2.07 Å", "Bader_charge_e": 1.87}]}, {"line": "N 1s", "atom": "N2", "which": "the N whose bonds the defect changes most, or one of several such, which is on or near a site of its own, 1.9 Å from the nearest part of the defect", "neighbours_in_r²SCAN": "2 Ga at 1.84 Å and 1 Sc at 1.93 Å", "Bader_charge_in_r²SCAN_e": -1.62, "against": "the line of N in the perfect crystal", "shift_eV": {"r²SCAN": -2.9, "HSE06": -2.99, "PBEsol": -2.82}, "agreement_between_methods": "The three methods agree on the sign. They span 0.17 eV, or 6% of their mean size.", "parts_in_r²SCAN_eV": {"initial_state": -2.92, "screening": 0.02}, "alignment_and_images_included_in_r²SCAN_eV": -1.07, "reference_sites_in_r²SCAN": [{"neighbours": "4 Ga at 1.95 Å", "Bader_charge_e": -1.61}]}, {"line": "Ga 2p", "atom": "Ga16", "which": "of the Ga at and around the defect, the one with the largest initial-state shift, which is on or near a site of its own, 3.1 Å from the nearest part of the defect", "neighbours_in_r²SCAN": "4 N at 1.84 to 2.00 Å", "Bader_charge_in_r²SCAN_e": 1.61, "against": "the line of Ga in the perfect crystal", "shift_eV": {"r²SCAN": -1.39, "HSE06": -1.41, "PBEsol": -1.35}, "agreement_between_methods": "The three methods agree on the sign. They span 0.06 eV, or 4% of their mean size.", "parts_in_r²SCAN_eV": {"initial_state": -1.38, "screening": -0.01}, "alignment_and_images_included_in_r²SCAN_eV": -1.02, "reference_sites_in_r²SCAN": [{"neighbours": "4 N at 1.95 Å", "Bader_charge_e": 1.61}]}], "structure_in_r²SCAN": {"shape": "One Sc lies on a 4-fold site of Ga, with 4 N at 1.93 to 2.18 Å. A 4-fold site of Ga is empty, 2.98 Å from the Sc.", "largest_force_eV_per_Å": 0.02, "triplet_above_the_closed_shell_at_this_structure_and_k_point_eV": 2.38, "nearest_and_most_shifted_atoms": {"columns": "atom, x, y and z (Å from the defect's middle), Bader charge (e), and initial-state shift (eV; Ga 2p, N 1s and Sc 2p) from its own site in the perfect crystal, or for one of the defect's own atoms from its reference", "rows": ["Sc1 -0.776 0.448 1.192 +1.85 -1.56", "N2 0.889 -0.510 0.977 -1.62 -2.92", "N3 -0.803 2.481 0.717 -1.68 -1.60", "N4 -2.553 -0.540 0.717 -1.68 -1.60", "N5 -0.980 0.567 -1.799 -1.60 -2.28", "N6 0.776 -2.454 -1.880 -1.58 -2.52", "N7 2.524 0.559 -1.877 -1.58 -2.53", "N8 -0.839 0.482 3.369 -1.67 -1.39", "Ga9 -2.432 -0.451 -1.224 +1.60 -1.37", "Ga10 -0.818 2.335 -1.224 +1.60 -1.37", "Ga11 -0.795 0.462 -3.667 +1.60 -1.24", "Ga12 2.359 0.466 -3.719 +1.60 -1.35", "Ga13 0.783 -2.271 -3.723 +1.60 -1.35", "Ga14 -0.786 -3.165 -1.200 +1.61 -1.38", "Ga15 2.339 -3.170 -1.202 +1.61 -1.36", "Ga16 2.361 2.266 -1.197 +1.61 -1.38"]}, "references": {"Sc_Ga(0)": "One Sc lies on a 4-fold site of Ga, with 4 N at 2.06 to 2.07 Å."}, "primitive_cell_Å": ["3.1839 0.0000 0.0000", "-1.5920 2.7574 0.0000", "0.0000 0.0000 5.1846"], "supercell_matrix": [[3, -1, 1], [-2, -3, 2], [1, -2, -2]], "nearest_image_Å": 12.6}, "run_times": ["r²SCAN relaxation in VASP, with core levels and a triplet's single point, 2 runs (155 to 156 atoms): 599 to 1,877 s each on 16 vCPUs (AMD EPYC).", "r²SCAN relaxation of the perfect cell in VASP, with core levels (156 atoms): 701 s on 16 vCPUs (AMD EPYC).", "r²SCAN single point in VASP, and its Bader charges in critic2, 3 runs (155 to 156 atoms): 527 to 675 s each on 16 vCPUs (AMD EPYC).", "r²SCAN single points without a core hole and with each, in VASP, from a semilocal warm-up, 4 runs (155 to 156 atoms): 970 to 3,024 s each on 16 vCPUs (AMD EPYC, Intel Xeon).", "HSE06 single point without a core hole, in VASP, from a semilocal warm-up, 3 runs (155 to 156 atoms): 1,828 to 3,052 s each on 16 vCPUs (AMD EPYC).", "HSE06 single point with a core hole, in VASP, from a semilocal warm-up, 6 runs (155 to 156 atoms): 1,786 to 3,597 s each on 16 vCPUs (AMD EPYC, Intel Xeon).", "PBEsol single points without a core hole and with each, in VASP, from a semilocal warm-up, 4 runs (155 to 156 atoms): 486 to 1,668 s each on 16 vCPUs (AMD EPYC).", "PBEsol single point without a core hole, in VASP, from a semilocal warm-up (156 atoms): 181 s on 16 vCPUs (Intel Xeon)."]}